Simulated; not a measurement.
{"formula": "LiNb2O5", "space_group": "Cmcm", "property": "phonon-limited electrical resistivity", "method": {"name": "Harmonic phonons and their coupling to the electrons by linear response in r²SCAN, without spin–orbit coupling, and then the Boltzmann equation, whose result our own script scales to the converged plasma energy", "program": "dft", "known_error": "In our tests it gave 0.35 to 1.6 times the measured resistivities of 37 compounds, and typically 0.85 times."}, "notes": ["The mesh of phonons stands for a supercell 12 Å wide. The electrons' smearing of 0.4 eV, with which the phonons were calculated, can hide a weak charge-density wave. For the sums over the Fermi surface, the phonons and their coupling were interpolated onto a much denser mesh.", "The resistivity that is given without an axis is the inverse of the conductivity's mean over directions, the mean free path is a mean too, and the plasma energy a root mean square.", "In our tests on 20 superconductors, λ in r²SCAN was typically 1.5 times the value inferred from experiment."], "caution": "Some of these results are doubtful; see the notes after them.", "values": {"resistivity_300K_microohm_cm": 76, "resistivity_by_axis_300K_microohm_cm": {"a": 27, "b": 3600, "c": 440}, "resistivity_rise_300K_percent_per_K": 0.46, "resistivity_77K_microohm_cm": 5.5, "resistivity_of_8nm_wire_along_best_of_three_axes_300K_microohm_cm": 33, "current_weighted_mean_free_path_300K_nm": 6.7, "drude_lifetime_300K_fs": 18, "electronic_thermal_conductivity_by_wiedemann_franz_300K_W_per_m_K": 9.6, "plasma_energy_eV": 1.9, "plasma_energy_by_axis_eV": {"a": 3.2, "b": 0.25, "c": 0.72}, "root_mean_square_fermi_speed_1e6_m_per_s": 0.35, "states_of_both_spins_at_fermi_level_per_eV_per_atom": 0.14, "electron_phonon_coupling_lambda": 0.24, "transport_electron_phonon_coupling": 0.29, "phonon_energy_below_which_half_of_the_transport_coupling_lies_meV": 37, "phonon_energy_below_which_half_of_the_resistivity_at_77K_lies_meV": 21}, "structure": {"cell": {"a": 3.88, "b": 9.902, "c": 10.427}, "sites": [["Li", "4c", 0, 0.1774, 0.25], ["Nb", "8f", 0, 0.1374, 0.5741], ["O", "4c", 0, 0.7908, 0.25], ["O", "8f", 0, 0.0435, 0.1136], ["O", "8f", 0, 0.3149, 0.0533]], "relaxed_in": "r²SCAN", "starting_structure": "a calculated one from the Alexandria database"}, "ground_state": {"method": "r²SCAN", "program": "dft", "energy_above_hull_meV_per_atom": 50, "magnetic_order": "none"}, "notes_on_the_results": {"notes": ["In μΩ cm, the resistivity is 1207 times the transport coupling, λ_tr, over the square of the plasma energy in eV, times 0.81 for how fully 300 K excites the phonons, and times 0.96 for the rest: the current favours the states that scatter least, and the bands change within kT of the Fermi level. The rise with temperature and the value at 77 K are by Ziman's formula, which at 77 K lay 10 to 80% above the full Boltzmann equation in our tests.", "The wire is a square one along a, the best of three directions at right angles, whose walls scatter every electron diffusely. Wires in other directions may differ: in our two tests on cubic metals, they gave up to 7% more in NiAl, and about twice as much in ReO₃.", "The mean free path isn't scaled to the converged plasma energy, and its convergence with the mesh for the Fermi surface wasn't checked. With an eighth of the points on the mesh for the Fermi surface, the resistivity comes out within 1%, and the wire's differs by 1%. The full mesh's density of states is within 3% of the converged one. The phonons' own mesh wasn't refined. At q = (0, 0, 0.5), q = (0, 1, 0.5), q = (0.5, 0.5, 0) and q = (0.5, 0.5, 0.5) in the reciprocal axes of the cell that is given, where a distortion would double the primitive cell, the phonons are merely interpolated, so an instability there could be missed."]}, "run_times": {"this_property": ["r²SCAN single point (16 atoms, 48 k-points): 5 s on 4 vCPUs (AMD EPYC).", "r²SCAN single point (16 atoms, 450 k-points): 12 s on 16 vCPUs (Intel Xeon).", "r²SCAN relaxation (16 atoms, 192 k-points, 5 steps): 8 s on 16 vCPUs (AMD EPYC).", "r²SCAN DFPT electron–phonon coupling with its ground state, Boltzmann resistivity and Eliashberg equations (16 atoms, 324 k-points, 12-point q-mesh, 6,144-point fine k- and q-mesh): 55 min on 60 vCPUs (Intel Xeon).", "Together these used 55 vCPU-hours."]}}